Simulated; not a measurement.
{"formula": "Ca2Ag5Al4", "space_group": "Fmmm", "property": "Bader charges", "method": {"name": "r²SCAN, with Bader's analysis of the density", "program": "our DFT code", "known_error": "In our tests on over 100 crystals, our DFT code's and VASP's mean charges of an element differed by 0.01 e in the median, and by about 0.3 e at most, in perchlorates, where our DFT code's match a calculation with all the electrons."}, "notes": ["Sites are numbered by element in the order of the structure's list, and are given only where an element's atoms differ by 0.05 e or more.", "A Bader charge is not an oxidation state: in a salt it's usually smaller, and in an alloy it also counts how the atoms share the space.", "Our own script averages the atoms' charges, and gives any maximum of the density on a bond between two like atoms of a non-metal or metalloid to those atoms.", "Electrons between the atoms, as in an electride, count as an atom's unless the density has a maximum there."], "structure": {"cell": {"a": 5.785, "b": 9.635, "c": 16.382}, "sites": [["Ca", "8i", 0, 0, 0.3562], ["Ag", "4a", 0, 0, 0], ["Ag", "8e", 0.25, 0.25, 0], ["Ag", "8f", 0.25, 0.25, 0.25], ["Al", "16m", 0, 0.1525, 0.13]], "relaxed_in": "r²SCAN", "starting_structure": "a calculated one from the Alexandria database"}, "values": {"mean_charges_e": {"Ca": 1.41, "Ag": -1.22, "Al": 0.82}, "charges_of_unlike_sites_e": {"Ag1": -1.36, "Ag2": -0.84, "Ag3": -1.52}, "mean_basin_volumes_Å3": {"Ca": 15.4, "Ag": 27.3, "Al": 15.3}}, "ground_state": {"method": "r²SCAN", "program": "our DFT code", "energy_above_hull_meV_per_atom": 89, "magnetic_order": "none"}, "run_times": {"this_property": ["Our DFT code, r²SCAN single point with Bader charges (11 atoms, 405 k-points): 80 s on 4 vCPUs (Intel Xeon)."]}}